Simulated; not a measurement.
{"material": "amorphous As₁₃Ge₁₂Ga₁₀Te₆₅", "family": "selector and phase-change alloys", "design": {"base": "Te", "second": "Ge", "second_percent": 12, "third": "Ga", "third_percent": 10, "fourth": "As", "fourth_percent": 13}, "nominal_atomic_percent": {"As": 13.0, "Ga": 10.0, "Ge": 12.0, "Te": 65.0}, "method": "A learned potential (a NEP) cooled 6 melts of about 100 atoms (starting temperature 1200 K) at 0.7 K/ps, under 0.3 GPa, and another, PET-MAD, annealed them. r²SCAN+rVV10 then relaxed each glass's atoms and volume at 0 K. The melts were cooled under a load, which was chosen to bring six trial glasses near their measured densities. So fast a quench leaves more disorder than a real glass has, and the composition may really crystallise or unmix. The cells were relaxed in r²SCAN+rVV10 at one k-point, without spin, first by VASP and then more tightly by our DFT code, which moved a cell's atoms by up to 1.34 Å. The density, the neighbours, the spectrum and HSE06's levels are our DFT code's, of the cells as it left them. The moduli, the formation energy and any dielectric constant are VASP's, of the cells as VASP had left them. A cell counts as relaxed if no force is over 0.15 eV/Å. A learned potential proposes how the ions follow a strain or a field, and directions in which it slides are pinned. That can leave one cell's modulus a fifth too high. The moduli are Voigt's averages, an upper bound. Neighbours are counted within 0.4 Å of the sum of their covalent radii but not across four-membered rings, and their means are over the atoms. The mean bond length averages each kind of bond's median. The formation energy is from the elements' crystals and molecules, whose runs had their own cutoff and k-meshes, with no correction. The electrons' responses are plain r²SCAN's. The spectrum is our DFT code's, of independent electrons on a 2×2×2 mesh, with the empty bands raised by HSE06's shift. Tauc's line is fitted where α is 100,000 to 400,000 per cm. The index is at 1550 nm, from that spectrum alone. The index leaves out the defects' absorption, below the Tauc gap or under 0.25 eV in r²SCAN. From that cut up to the foot of the range of Tauc's fit, or to 0.2 eV above the cut if that is higher, ε₂ is capped by a curve of Tauc's form, (1 − cut/E)², which is scaled to meet the spectrum there, so that ε₂ falls to zero with no step. That shape is a choice. The index's standard error holds the cut and the cap still. A nearly gapless cell's index can be a fifth from the others'. The gap between a cell's HSE06 levels is left out where its gap at Γ in r²SCAN+rVV10 is under 0.25 eV, as such a cell may have a lower state with spin.", "check_against_measurements": {"summary": "Against measurements on chalcogenide films and glasses, this method's mean error, and its root-mean-square error in a change, were: density 3% low and 4% (32 cases, and 1 with no value); Young's modulus 14% low and 20% (32 cases); index 7% high and 11% (18 cases); dielectric constant κ 4% high and 24% (8 cases, and 2 with no value); Tauc gap 22% low and 29% (27 cases). Over amorphous materials of all sorts, they were 1% high and 2% for 50 bond lengths, and 1% high and 13% for 53 coordination numbers. Between like materials the Tauc gap did no better than predicting no change. There were too few cases to judge dielectric constant κ. No formation energy or thermal conductivity was compared. The check didn't have the cap on the spectrum, or our DFT code's relaxation, spectra and levels, so the errors with those are untested.", "properties": {"density": {"bar": "met", "least_change_taken_as_resolved": "10%"}, "Young's modulus": {"bar": "missed, with an error in a change of 20%, against a bar of 13% and 44% for predicting no change", "least_change_taken_as_resolved": "22%"}, "refractive index": {"bar": "missed, with an error in a change of 11%, against a bar of 3.5% and 22% for predicting no change", "least_change_taken_as_resolved": "13%"}, "mean bond length": {"bar": "missed, with an error in a change of 2.7% among films, against a bar of 2% and 22% for predicting no change", "least_change_taken_as_resolved": "4%"}, "mean coordination number": {"bar": "missed, with an error in a change of 13% (15% among films), against a bar of 10% and 69% for predicting no change", "least_change_taken_as_resolved": "17%"}}, "failed": {"Tauc gap, between like materials": "an error in a change of 29%, against a bar of 9% and 24% for predicting no change"}}, "density_g_per_cm3": {"mean": 5.381, "standard_error": 0.016, "cells": 6}, "youngs_modulus_gpa": null, "refractive_index": {"mean": 4.12, "standard_error": 0.048, "cells": 6}, "tauc_gap_ev": {"mean": 0.654, "standard_error": 0.049, "cells": 6}, "mean_coordination": {"mean": 2.71, "standard_error": 0.008, "cells": 6}, "mean_bond_length_angstrom": {"mean": 2.659, "standard_error": 0.004, "cells": 6}, "formation_energy_ev_per_atom": {"mean": -0.013, "standard_error": 0.003, "cells": 6}, "reuss_lower_bound_on_youngs_modulus_gpa": null, "neighbours": {"As": {"As": {"number": 0.487, "median_distance_angstrom": 2.495}, "Ga": {"number": 0.038, "median_distance_angstrom": 2.518}, "Ge": {"number": 0.346, "median_distance_angstrom": 2.476}, "Te": {"number": 2.128, "median_distance_angstrom": 2.643}}, "Ga": {"As": {"number": 0.05, "median_distance_angstrom": 2.518}, "Te": {"number": 3.95, "median_distance_angstrom": 2.634}}, "Ge": {"As": {"number": 0.375, "median_distance_angstrom": 2.476}, "Ge": {"number": 0.083, "median_distance_angstrom": 2.483}, "Te": {"number": 3.319, "median_distance_angstrom": 2.63}}, "Te": {"As": {"number": 0.426, "median_distance_angstrom": 2.643}, "Ga": {"number": 0.608, "median_distance_angstrom": 2.634}, "Ge": {"number": 0.613, "median_distance_angstrom": 2.63}, "Te": {"number": 0.61, "median_distance_angstrom": 2.861}}}, "spectrum": {"note": "Near and below the gap it includes the defect states that so fast a quench leaves. There one cell's transition can dominate, and so coarse a mesh can exaggerate it.", "photon_energy_ev": [0.2, 0.7, 1.2, 1.7, 2.2, 2.7, 3.2, 3.7], "epsilon_2": [0.0, 2.232, 6.347, 10.351, 13.085, 13.586, 12.967, 12.092]}, "each_cells_hse06_gap_between_levels_at_gamma_ev": null, "hse06_shift_of_the_spectrum_ev": 0.317, "each_cells_refractive_index": [4.176, 3.888, 4.167, 4.238, 4.102, 4.145], "notes_on_the_results": {"why_null": "Values of each_cells_hse06_gap_between_levels_at_gamma_ev, youngs_modulus_gpa and reuss_lower_bound_on_youngs_modulus_gpa that aren't known to be sound are left out.", "remarks": ["Cell 1 gave no response to a field. As VASP had left it, its ε∞ was very uneven or far too large, as a level in the gap can make it, and is left out.", "Cell 2 gave no response to a field. As VASP had left it, its gap in r²SCAN is under 0.25 eV, which is too narrow for a finite field.", "Cell 3 gave no response to a field. As VASP had left it, its gap in r²SCAN is under 0.25 eV, which is too narrow for a finite field.", "Cell 4 gave no response to a field. As VASP had left it, its Born charges missed their sum rule by over 0.1 e an atom, as a stalled run's can, and it is left out.", "HSE06's highest filled and lowest empty levels at Γ may be a defect's.", "HSE06's shift is how much further apart it puts the six levels on each side of the gap, on average, than r²SCAN does.", "Tauc's line is fitted to the cells' mean r²SCAN spectrum of independent electrons, raised by HSE06's shift, where α is 100,000 to 400,000 cm⁻¹.", "The cells that have a spectrum have a mean density of 5.381 g/cm³.", "These cells' mean spectrum absorbs at the index's wavelength (α is about 20,000 cm⁻¹, before any cap), so that figure is the real part.", "The index depends on the place and the shape of its cut. With a linear ramp from 0.2 eV below the cut to 0.2 eV above it, in place of the cap, it would be 4.114."]}, "run_times": ["melt and quench on a learned NEP in LAMMPS, and an anneal on PET-MAD-S 1.6, 6 runs (98 to 102 atoms): 662 to 823 s each on 4 vCPUs (Intel Xeon).", "r²SCAN+rVV10 relaxation in our DFT code, 6 runs (98 to 102 atoms): 81 to 333 s each on 8 vCPUs (AMD EPYC).", "r²SCAN optical spectrum and HSE06 levels in our DFT code, 6 runs (98 to 102 atoms): 122 to 185 s each on 16 vCPUs (AMD EPYC, Intel Xeon)."]}